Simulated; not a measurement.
{"material": "amorphous Al₃₆B₂₅Si₂₂Ge₁₇ oxide", "family": "silicate glasses and oxynitrides", "design": {"base": "Al", "second": "B", "second_percent": 25, "third": "Si", "third_percent": 22, "fourth": "Ge", "fourth_percent": 17, "nitrogen": 0}, "nominal_atomic_percent": {"Al": 13.36, "B": 9.28, "Ge": 6.31, "O": 62.89, "Si": 8.16}, "method": "One cell of this glass, which learned potentials quenched from the melt and DFT then relaxed. One cell's values scatter about the glass's. Springs kept the hot anions from pairing. So fast a quench leaves more disorder than a real glass has, and the composition may really crystallise or unmix. VASP then calculated the cells in r²SCAN+rVV10 at one k-point, without spin. A cell counts as relaxed if no force is over 0.15 eV/Å. A learned potential proposes how the ions follow a strain or a field, and directions in which it slides are pinned. That can leave one cell's modulus a fifth too high. The moduli are Voigt's averages, an upper bound. Neighbours are counted within 1.32 times the cation's usual distance to its three nearest anions, and their means are over the cations. The mean bond length averages each kind of bond's median. The formation energy is from the elements' crystals and molecules, whose runs had their own cutoff and k-meshes, with no correction. The electrons' responses are plain r²SCAN's. The spectrum is of independent electrons on a finer mesh, with the empty bands raised by HSE06's shift. Tauc's line is fitted where α is 30,000 to 200,000 per cm, and no gap is given where it ends well below the cells' lowest transitions. The index is at 633 nm, from ε∞ in a finite field, with that spectrum's dispersion.", "check_against_measurements": {"summary": "Against measurements on dense films and bulk glasses of oxides and oxynitrides, this method's mean error, and its root-mean-square error in a change, were: density 1% low and 5% (45 cases); Young's modulus 18% low and 21% (29 cases); index 1% high and 3% (34 cases); dielectric constant κ 3% low and 37% (76 cases); Tauc gap 13% low and 23% (31 cases, and 1 with no value). Over amorphous materials of all sorts, they were 1% high and 2% for 50 bond lengths, and 1% high and 13% for 53 coordination numbers. No formation energy or thermal conductivity was compared.", "properties": {"density": {"bar": "met", "least_change_taken_as_resolved": "12%"}, "Young's modulus": {"bar": "missed, with an error in a change of 21% (23% among films), against a bar of 11% and 64% for predicting no change", "least_change_taken_as_resolved": "26%"}, "refractive index": {"bar": "missed, with an error in a change of 4.1% among films, against a bar of 3.5% and 19% for predicting no change", "least_change_taken_as_resolved": "7%"}, "dielectric constant κ": {"bar": "missed, with an error in a change of 37% (45% among films), against a bar of 15% and 90% for predicting no change", "least_change_taken_as_resolved": "57%"}, "Tauc gap": {"bar": "missed, with an error in a change of 23%, against a bar of 9% and 39% for predicting no change", "least_change_taken_as_resolved": "26%"}, "mean bond length": {"bar": "missed, with an error in a change of 2.7% among films, against a bar of 2% and 22% for predicting no change", "least_change_taken_as_resolved": "4%"}, "mean coordination number": {"bar": "missed, with an error in a change of 13% (15% among films), against a bar of 10% and 69% for predicting no change", "least_change_taken_as_resolved": "17%"}}}, "atoms_in_the_cell": {"Al": 13, "B": 9, "Ge": 6, "O": 61, "Si": 8}, "density_g_per_cm3": 2.775, "youngs_modulus_gpa": 64.614, "mean_coordination": 3.889, "mean_bond_length_angstrom": 1.665, "formation_energy_ev_per_atom": -2.679, "static_dielectric_constant": 5.708, "refractive_index": 1.575, "tauc_gap_ev": 4.801, "bulk_modulus_gpa": 44.285, "shear_modulus_gpa": 25.705, "electronic_dielectric_constant": 2.446, "hse06_gap_between_levels_at_gamma_ev": 5.343, "failures": [], "structure_from_the_learned_potential": {"cubic_cell_side_angstrom": 10.803, "positions_angstrom": {"Al": [[6.516, 6.756, 7.149], [9.745, 5.538, 1.028], [2.306, 9.449, 10.131], [8.581, 0.688, 2.865], [10.019, 4.006, 8.958], [1.981, 8.242, 2.288], [9.291, 8.377, 6.225], [2.116, 3.569, 7.909], [5.967, 9.858, 3.004], [5.562, 1.841, 1.449], [8.875, 6.848, 8.632], [0.693, 6.103, 6.965], [3.094, 6.801, 8.2]], "B": [[1.589, 2.329, 2.673], [4.293, 3.904, 0.217], [10.141, 8.027, 3.379], [8.357, 3.151, 7.064], [1.456, 8.366, 6.49], [7.127, 10.595, 0.648], [6.662, 2.512, 3.807], [9.996, 0.292, 5.284], [2.829, 10.357, 5.819]], "Ge": [[5.683, 5.895, 9.723], [10.309, 8.326, 0.511], [6.887, 4.92, 2.351], [10.482, 2.559, 0.864], [1.522, 1.501, 9.376], [2.15, 5.398, 1.428]], "O": [[5.461, 4.277, 10.368], [7.187, 6.221, 8.861], [1.101, 3.217, 1.705], [1.127, 2.51, 3.921], [7.351, 9.674, 10.473], [0.442, 1.326, 10.739], [6.43, 3.099, 2.491], [3.238, 4.807, 0.216], [6.226, 3.203, 4.868], [1.995, 5.194, 3.176], [7.471, 10.28, 2.012], [3.169, 7.026, 1.738], [0.725, 6.062, 0.756], [10.121, 5.343, 2.796], [9.798, 0.168, 3.974], [9.977, 4.007, 10.767], [1.208, 8.753, 0.747], [4.848, 0.433, 2.423], [0.156, 7.924, 6.789], [0.416, 5.562, 5.326], [8.579, 0.379, 8.645], [7.242, 1.324, 3.795], [6.621, 1.0, 0.401], [2.025, 5.312, 7.973], [0.721, 7.488, 3.39], [9.231, 1.881, 1.794], [5.313, 5.684, 2.269], [2.687, 7.982, 9.356], [8.292, 7.067, 6.811], [7.945, 5.305, 1.09], [0.541, 2.912, 8.561], [5.343, 8.424, 2.304], [1.983, 3.03, 6.296], [8.269, 4.203, 6.202], [9.476, 6.966, 10.537], [2.337, 7.346, 6.665], [8.241, 1.898, 6.502], [5.799, 8.287, 6.977], [4.038, 9.982, 6.256], [5.993, 5.546, 6.047], [6.144, 9.632, 4.669], [10.201, 5.644, 8.234], [8.57, 3.324, 8.373], [2.932, 2.479, 9.034], [9.876, 9.843, 10.591], [2.65, 0.763, 5.229], [4.239, 2.761, 0.895], [7.561, 5.221, 3.905], [4.725, 6.179, 8.299], [2.757, 9.604, 2.968], [1.705, 10.644, 8.968], [2.377, 1.309, 2.305], [9.64, 8.292, 2.14], [9.479, 8.176, 4.495], [9.121, 10.287, 6.188], [5.33, 7.133, 0.075], [6.539, 10.752, 6.974], [1.684, 9.587, 5.989], [3.282, 10.362, 0.476], [0.103, 1.091, 5.891], [8.932, 8.631, 8.498]], "Si": [[8.66, 9.832, 9.519], [8.042, 0.447, 7.123], [1.469, 1.86, 5.368], [0.544, 5.71, 3.756], [3.264, 0.0, 2.014], [5.621, 9.639, 6.182], [4.854, 7.102, 1.613], [6.991, 4.597, 5.294]]}}, "structure_relaxed_by_dft": {"cubic_cell_side_angstrom": 10.765, "positions_angstrom": {"Al": [[6.459, 6.72, 7.142], [9.693, 5.52, 1.019], [2.31, 9.415, 10.106], [8.574, 0.67, 2.851], [9.982, 3.992, 8.925], [1.974, 8.212, 2.305], [9.237, 8.346, 6.228], [2.128, 3.568, 7.888], [5.961, 9.819, 3.005], [5.535, 1.828, 1.425], [8.836, 6.818, 8.596], [0.693, 6.085, 6.947], [3.095, 6.777, 8.17]], "B": [[1.604, 2.349, 2.658], [4.254, 3.872, 0.204], [10.085, 7.999, 3.382], [8.312, 3.148, 7.042], [1.45, 8.345, 6.453], [7.102, 10.551, 0.621], [6.646, 2.486, 3.797], [9.974, 0.282, 5.256], [2.814, 10.343, 5.778]], "Ge": [[5.671, 5.86, 9.712], [10.289, 8.275, 0.51], [6.847, 4.883, 2.332], [10.461, 2.557, 0.857], [1.531, 1.49, 9.338], [2.118, 5.357, 1.417]], "O": [[5.44, 4.237, 10.333], [7.165, 6.184, 8.837], [1.141, 3.239, 1.664], [1.111, 2.541, 3.894], [7.337, 9.621, 10.414], [0.466, 1.31, 10.715], [6.412, 3.062, 2.468], [3.211, 4.794, 0.19], [6.186, 3.193, 4.841], [1.992, 5.178, 3.173], [7.447, 10.244, 1.995], [3.146, 6.996, 1.734], [0.702, 6.058, 0.742], [10.077, 5.306, 2.78], [9.797, 0.128, 3.944], [9.938, 3.998, 10.723], [1.221, 8.73, 0.76], [4.848, 0.433, 2.427], [0.153, 7.897, 6.762], [0.412, 5.524, 5.321], [8.589, 0.395, 8.621], [7.262, 1.317, 3.805], [6.587, 0.989, 0.367], [2.022, 5.306, 7.964], [0.707, 7.452, 3.393], [9.216, 1.883, 1.798], [5.265, 5.635, 2.263], [2.68, 7.953, 9.323], [8.233, 7.027, 6.786], [7.897, 5.285, 1.065], [0.547, 2.903, 8.534], [5.323, 8.386, 2.323], [1.979, 3.042, 6.275], [8.219, 4.204, 6.184], [9.422, 6.939, 10.483], [2.337, 7.328, 6.637], [8.201, 1.899, 6.472], [5.746, 8.255, 6.976], [4.019, 9.983, 6.244], [5.935, 5.533, 6.015], [6.131, 9.609, 4.674], [10.163, 5.622, 8.199], [8.529, 3.313, 8.355], [2.947, 2.478, 9.01], [9.868, 9.797, 10.542], [2.637, 0.786, 5.178], [4.197, 2.734, 0.891], [7.526, 5.208, 3.881], [4.722, 6.148, 8.275], [2.753, 9.574, 2.983], [1.711, 10.592, 8.922], [2.38, 1.315, 2.309], [9.597, 8.265, 2.133], [9.423, 8.143, 4.497], [9.094, 10.255, 6.166], [5.322, 7.11, 0.089], [6.525, 10.702, 6.996], [1.67, 9.564, 5.936], [3.287, 10.328, 0.483], [0.097, 1.111, 5.866], [8.915, 8.604, 8.429]], "Si": [[8.653, 9.793, 9.472], [8.027, 0.451, 7.107], [1.457, 1.883, 5.339], [0.533, 5.681, 3.75], [3.261, 0.005, 2.023], [5.594, 9.614, 6.185], [4.823, 7.07, 1.624], [6.944, 4.59, 5.268]]}}, "run_times": ["melt and quench on the learned potential PET-MAD-S 1.6 (with VASP's single points, to correct its pressure), 6 runs (97 to 100 atoms): 8,105 to 9,355 s each on 4 vCPUs (AMD EPYC).", "r²SCAN+rVV10 relaxation in VASP, 6 runs (97 to 100 atoms): 377 to 807 s each on 16 vCPUs (AMD EPYC, Intel Xeon).", "r²SCAN response to a field in VASP, 4 runs (97 to 100 atoms): 1,499 to 1,946 s each on 16 vCPUs (AMD EPYC).", "r²SCAN response to a field in VASP (again, by damped steps, as the Born charges had missed their sum rule), 4 runs (97 to 100 atoms): 966 to 3,239 s each on 16 vCPUs (AMD EPYC, Intel Xeon).", "r²SCAN+rVV10 force constants in VASP, 4 runs (97 to 100 atoms): 1,049 to 1,340 s each on 16 vCPUs (AMD EPYC, Intel Xeon).", "r²SCAN+rVV10 elastic constants in VASP, 6 runs (97 to 100 atoms): 1,376 to 2,372 s each on 16 vCPUs (AMD EPYC, Intel Xeon).", "HSE06 levels in VASP, 4 runs (97 to 100 atoms): 118 to 175 s each on 16 vCPUs (AMD EPYC, Intel Xeon).", "r²SCAN optical spectrum in VASP, 4 runs (97 to 100 atoms): 429 to 860 s each on 16 vCPUs (AMD EPYC, Intel Xeon)."]}